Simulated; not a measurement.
{"formula": "CaZn3O4", "space_group": "Cm", "property": "point defect", "of": {"defect": "Ca on Zn's site", "site": ["Zn", "2a", 0.7557, 0, 0.4133]}, "method": {"name": "r²SCAN supercell at one k-point, searched from several starting structures in PBEsol, corrected for its size, and set against HSE06's band edges", "program": "VASP 6.6.1, with our DFT code for the band edges and the permittivity, and pydefect 0.10.1 for the correction"}, "notes": ["An electron that might trap itself beside it wasn't sought. Only the nearest neighbours are listed, so longer bonds may be left out.", "The remaining notes are on the crystal's structure and ground state.", "The gap of an oxide of Zn, Cd, In or tetravalent Sn in r²SCAN is often half the real one."], "caution": "Some of these results are doubtful; see the notes after them.", "values": {"stable_charges": null, "transition_levels": null, "formation_energy_with_fermi_level_at_valence_band_top_eV": null, "formation_energy_with_fermi_level_in_mid_gap_eV": null}, "structure": {"cell": {"a": 12.103, "b": 3.374, "c": 5.784, "beta": 117.89}, "sites": [["Ca", "2a", 0, 0, 0], ["Zn", "2a", 0.2402, 0, 0.8913], ["Zn", "2a", 0.5006, 0, 0.4877], ["Zn", "2a", 0.7557, 0, 0.4133], ["O", "2a", 0.0552, 0, 0.6887], ["O", "2a", 0.3087, 0, 0.2922], ["O", "2a", 0.5742, 0, 0.2545], ["O", "2a", 0.7935, 0, 0.7895]], "relaxed_in": "r²SCAN", "starting_structure": "a calculated one from the Alexandria database"}, "ground_state": {"method": "r²SCAN", "program": "our DFT code", "energy_above_hull_meV_per_atom": 100, "magnetic_order": "none"}, "notes_on_the_results": {"notes": ["Charges from +2 to −2 were calculated, in a supercell of 72 atoms whose images lie 10.1 Å apart. There, at one mean-value k-point, away from Γ, VASP relaxed 18 defect structures with PBEsol, and then, with r²SCAN, the best at each charge that the defect held. A relaxation stops, often at its first step in the second functional, once it is predicted to gain under 4 meV more in the first or 8 meV in the second, and that gain is counted. One that runs out of steps may have up to 50 meV left. The size correction (after Kumagai and Oba) uses a static permittivity of 8.8 to 9.5 by axis. Of three sites it is on the one that is lowest at a charge of 0, by 0.07 and 0.27 eV in PBEsol. Its other charges were started only there, and on another site its levels may differ.", "The band edges are HSE06's, by our DFT code, 3.0 eV apart. Aligned by the mean electrostatic potential, HSE06's valence-band top lies 0.85 eV below r²SCAN's, and its conduction-band bottom 0.36 eV above r²SCAN's, whose gap is 1.81 eV with the supercell's settings. Unless it is said below, a deep level stays put while those edges move, so its depth changes by that edge's shift.", "The defect's levels aren't settled, since the search for a trapped hole found only one that has at most a quarter of its orbital on any one atom, and whose depth this method can't give.", "What follows is what came out all the same, and none of it is settled. The states that are counted give no level in the gap.", "At a charge of 0, it has 4 O at 2.21 to 2.26 Å, where Zn had 4 O at 1.94 to 2.04 Å.", "At a charge of +2 it can rearrange, but the best such structure that was found misses being stable by 0.39 eV where it comes nearest: it has 5 O at 2.18 to 2.42 Å, where Zn had 4 O at 1.94 to 2.04 Å, and lies 0.8 Å off the site, and 2 O atoms have moved 0.7 to 0.8 Å off their sites, and two O have formed a bond of 1.51 Å.", "Formation energy, not settled: 0.29 eV with the Fermi level in mid-gap (0.29 eV at the valence-band top and 0.29 eV at the conduction-band bottom), under the conditions of growth that favour the defect most, with chemical potentials, counted from the elements at 0 K, of −5.34 eV for Ca and −2.17 eV for Zn, in equilibrium with solid CaO from the Materials Project and solid ZnO from the Materials Project. These energies put the crystal 100 meV per atom above its competing phases of other formulas, so it is taken as level with them, which narrows the chemical potentials' range or fixes them.", "These further numbers aren't settled. At a charge of +1 the search for a trapped hole found one that is bound by 0.26 eV, but only 20% of it lies on its leading atom. The distortion that traps the hole costs 0.36 eV, so that its light would peak at 2.41 eV.", "The remaining notes are on the crystal's structure and ground state.", "Learned potentials relaxed some other structures of this formula and put them higher, and DFT didn't calculate them, so one may still be lower."], "on_the_method": {"known_error": "This sort of defect wasn't checked systematically, but donors' levels deeper than 0.1 eV were 0.4 eV from measured ones on average, and anion vacancies' 0.6 eV; formation energies were 0.5 eV off for Schottky and Frenkel pairs, nearly all in halides, and a like calculation of neutral oxygen vacancies was 0.8 eV off."}}, "run_times": {"this_property": ["Our DFT code, r²SCAN single point (8 atoms, 96 k-points): 8 s on 4 vCPUs (AMD EPYC).", "Our DFT code, HSE06 single point with band energies (8 atoms, 108 k-points, bands at 1 k-point): 39 s on 16 vCPUs (AMD EPYC).", "Our DFT code, r²SCAN single point with band energies (8 atoms, 225 k-points, bands at 4 k-points): 11 s on 4 vCPUs (AMD EPYC).", "Our DFT code, r²SCAN DFPT Γ-point phonons, permittivity and Born charges with their ground state (8 atoms, 135 k-points, further k-points of its own for the field's response): 37 s on 16 vCPUs (AMD EPYC).", "pydefect, finite-size charge corrections, 19 runs: 2 to 3 s each on 4 vCPUs (Intel Xeon), summing to 45 s.", "Its runs, timed or not, include those on the perfect crystal, and any on an element, but not those behind its hull of competing phases."]}}